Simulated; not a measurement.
{"reaction": "SiH3(OSiMe3) → SiH2 + SiMe3(OH)", "what": "Reductive elimination of H–OSiMe3 from (trimethylsiloxy)silane, in the gas", "ligands": {"OSiMe3": "trimethylsiloxo"}, "about": "Each species is calculated as one uncharged molecule in vacuum, in its lowest form found, whatever its form in a real solid, liquid or vapour. Molecules are chosen to fill series, and some have never been made.", "series": ["Reductive elimination of H–OSiMe3 from MH3(OSiMe3), in the gas", "Reductive elimination of H–X from SiH3X, in the gas"], "method": {"program": "The DFT code, in Gaussian basis sets, with all electrons and scalar relativity (X2C).", "structures": "Shapes, conformers and spins were searched with the learned potential OrbMol-v2. The lowest few of each spin were then relaxed in PBE0-D3(BJ), which also gave the harmonic vibrations. That used x2c-TZVPPall on C and H, and the energies' basis on other atoms.", "energies": "Single points on those structures, each with a search for lower electronic states, in x2c-TZVPPall (quadruple zeta from K on) with added diffuse functions, and with no counterpoise correction. Open shells are unrestricted, and so is a singlet where that lowers it. Each species has the spin that is lowest in ωB97M-V, which is the main method. ωB97M(2) is a double hybrid.", "CCSD(T)": "On restricted Hartree–Fock orbitals, in x2c-TZVPPall, plus MP2's change on going to x2c-QZVPPall with added diffuse functions. Hf to Hg instead have cc-pwCVTZ-PP and cc-pwCVQZ-PP, with core potentials. The valence is correlated, with any shells just under it, and the rest is frozen. It isn't extrapolated to a complete basis.", "thermal_terms": "An ideal gas at 1 bar, of rigid rotors with PBE0-D3(BJ)'s unscaled harmonic vibrations. The entropy of modes under about 100 cm⁻¹ is damped by Grimme's formula. Only one conformer counts, so entropies and free energies of floppy molecules are rough. All the methods share these terms, and the spin–orbit shift.", "charges_and_bond_orders": "Intrinsic charges and spin populations come from the DFT code's own form of intrinsic atomic orbitals, and bond orders are Wiberg–Mayer indices in similar orbitals.", "spin_orbit_coupling": "Only degenerate radicals' first-order lowering is counted, from their PBE0 orbitals, or for a free atom from the DFT code's built-in PBE atom."}, "check_against_measurements": "This reaction counts as unchecked, as the check had too few cases like it. On 16 measured enthalpies of reductive elimination (of H2, CH4, SiH4 or a halogen, mostly from groups 13 and 14), ωB97M-V is off by a mean of 11 kJ/mol (3.7%), and passes the marks that were set beforehand.", "check_of_the_search": "Of 139 random reactions that were searched again, with 2.5 times the effort and other random starts, 0 of 263 species and 2 of 32 saddles came out over 4 kJ/mol lower. The largest fall in a barrier was 41 kJ/mol (13%). The reaction enthalpies moved by a mean of 0.1 kJ/mol (0.04%). That leaves out 1 whose repeat hadn't ended.", "products_less_reactants": {"enthalpy_at_298_K_kJ_per_mol": {"ωB97M-V": 326.2, "PBE0-D3(BJ)": 335.1, "r²SCAN-D4": 348.4, "ωB97M(2)": 331.3, "CCSD(T)": 331.1}, "agreement": "The 5 values agree on its sign. They span 22 kJ/mol, or 7% of ωB97M-V's.", "its_parts_kJ_per_mol": {"ωB97M-V electronic energy": 333.8, "spin–orbit shift": 0.0, "PBE0-D3(BJ) zero-point energy": -11.5, "heating to 298 K": 3.8}, "PBE0-D3(BJ)_entropy_at_298_K_J_per_mol_K": 152, "ωB97M-V_Gibbs_energy_at_1_bar_kJ_per_mol": {"298 K": 281, "500 K": 247, "700 K": 213}, "D3(BJ)_dispersion's_part_of_PBE0's_value_kJ_per_mol": 8.7}, "barrier": {"path": "One step, in the reactant's spin, in which a hydrogen moves from the centre to the ligand, which leaves. No other mechanism was searched, and one may be faster.", "search": "It's the lowest found in 24 tries with the learned potential OrbMol-v2, refined in PBE0-D3(BJ). It was followed downhill to both sides in PBE0-D3(BJ) too.", "check_against_measurements": "This reaction counts as unchecked, as the check had too few cases like it. A check on 9 measured activation energies (of β-hydride elimination from alkyls of B, Al and Ga, and of the decay of SiH4, Si2H6 and GeH4) missed its marks, as only 5 gave a saddle in PBE0. With ωB97M-V added for such saddles, 9 of the same cases give one, and ωB97M-V is off by a mean of 10 kJ/mol (6.3%), and most on Si2H6, whose saddle lies under its products. Its changes between like molecules are 83% off, and too few are clear for a verdict.", "from_the_separate_reactants_to_the_saddle_without_tunnelling": {"enthalpy_at_298_K_kJ_per_mol": {"ωB97M-V": 330.8, "PBE0-D3(BJ)": 319.0, "r²SCAN-D4": 318.2, "ωB97M(2)": 336.5, "CCSD(T)": 337.6}, "agreement": "The 5 values agree on its sign. They span 19 kJ/mol, or 6% of ωB97M-V's.", "its_parts_kJ_per_mol": {"ωB97M-V electronic energy": 341.9, "spin–orbit shift": 0.0, "PBE0-D3(BJ) zero-point energy": -10.6, "heating to 298 K": -0.5}, "PBE0-D3(BJ)_entropy_at_298_K_J_per_mol_K": -2, "ωB97M-V_Gibbs_energy_at_1_bar_kJ_per_mol": {"298 K": 331, "500 K": 331, "700 K": 329}, "D3(BJ)_dispersion's_part_of_PBE0's_value_kJ_per_mol": -1.3}, "saddle_in_PBE0-D3(BJ)": {"imaginary_wavenumber_cm⁻¹": 1586, "breaking": [{"bond": "Si–H", "length_Å": 1.632, "order": 0.57}, {"bond": "Si–O", "length_Å": 1.853, "order": 0.69}], "forming": [{"bond": "O–H", "length_Å": 1.236, "order": 0.35}], "moving_hydrogen's_intrinsic_charge_e": 0.24, "centre's_intrinsic_charge_e": 0.36, "atoms_Å": "Si 0.000 0.000 0.000; H -0.553 0.312 1.357; H 1.479 0.185 0.194; H -0.565 -1.110 -1.055; C 1.848 -3.007 1.468; Si 0.979 -3.066 -0.175; C 2.152 -2.721 -1.581; C 0.063 -4.663 -0.436; O -0.184 -1.839 -0.133; H 1.158 -3.225 2.286; H 2.657 -3.740 1.503; H 2.284 -2.021 1.645; H 1.628 -2.702 -2.539; H 2.922 -3.493 -1.638; H 2.651 -1.758 -1.449; H -0.651 -4.840 0.371; H -0.489 -4.647 -1.379; H 0.756 -5.507 -0.468"}}, "rates": {"method": "Transition-state theory for this one path, with no tunnelling or recrossing. It's capped where the step or its reverse would outrun the collisions of hard spheres 5 Å across. It's the forward rate alone, in the high-pressure limit, so a small molecule at a reactor's pressure can be far slower, and a surface far faster. The rates aren't checked against measurements, and an error of 10 kJ/mol changes one 8-fold at 300 °C. The methods share their entropies, whose error can be tenfold too, and isn't in the spread.", "200 °C": {"log10_of_the_rate_per_s": {"ωB97M-V": -23.5, "PBE0-D3(BJ)": -22.2, "r²SCAN-D4": -22.1, "ωB97M(2)": -24.1, "CCSD(T)": -24.3}, "spread_across_methods_in_powers_of_ten": 2.1, "in_ωB97M-V": {"set_by": "the saddle", "ΔH_kJ_per_mol": 331, "log10_of_the_prefactor_of_exp(−ΔH/RT)_per_s": 13.0}}, "300 °C": {"log10_of_the_rate_per_s": {"ωB97M-V": -17.0, "PBE0-D3(BJ)": -15.9, "r²SCAN-D4": -15.9, "ωB97M(2)": -17.5, "CCSD(T)": -17.6}, "spread_across_methods_in_powers_of_ten": 1.8, "in_ωB97M-V": {"set_by": "the saddle", "ΔH_kJ_per_mol": 331, "log10_of_the_prefactor_of_exp(−ΔH/RT)_per_s": 13.1}}, "400 °C": {"log10_of_the_rate_per_s": {"ωB97M-V": -12.4, "PBE0-D3(BJ)": -11.5, "r²SCAN-D4": -11.4, "ωB97M(2)": -12.9, "CCSD(T)": -12.9}, "spread_across_methods_in_powers_of_ten": 1.5, "in_ωB97M-V": {"set_by": "the saddle", "ΔH_kJ_per_mol": 331, "log10_of_the_prefactor_of_exp(−ΔH/RT)_per_s": 13.2}}}, "species": [{"species": "SiH3(OSiMe3)", "name": "(trimethylsiloxy)silane", "formula": "C3H12OSi2", "spin": "singlet", "starts_relaxed": {"by the learned potential": 24, "by DFT, until clearly higher": 3}, "in_PBE0-D3(BJ)": {"bonds_to_the_centre": [{"ligand": "H", "count": 3, "distances_Å": {"Si–H": 1.488}, "bond_order": 0.92, "relaxed_force_constant_N_per_m": 277, "ligand's_intrinsic_charge_e": -0.16}, {"ligand": "OSiMe3", "count": 1, "distances_Å": {"Si–O": 1.627}, "bond_order": 0.8, "relaxed_force_constant_N_per_m": 489, "ligand's_intrinsic_charge_e": -0.45}], "angles_degrees": {"H–Si–H": [108, 109], "H–Si–O": [109, 111]}, "centre's_charge_e": {"intrinsic": 0.91, "Bader": 2.88}, "dipole_moment_D": 1.06, "highest_filled_level_eV": -8.12, "orbital_gap_eV": 7.81, "zero_point_energy_kJ_per_mol": 368.9, "entropy_at_298_K_J_per_mol_K": 426, "strongest_harmonic_infrared_bands_[cm⁻¹,km/mol]": [[864, 397], [955, 137], [985, 297], [1091, 461], [2202, 234]], "atoms_Å": "Si 0.000 0.000 0.000; H 0.672 0.455 -1.247; H -1.087 -0.945 -0.374; H -0.591 1.172 0.690; C 2.973 -1.831 2.760; Si 2.118 -1.982 1.113; C 3.345 -1.872 -0.289; C 1.152 -3.575 1.005; O 1.066 -0.713 1.002; H 2.250 -1.866 3.577; H 3.688 -2.645 2.906; H 3.517 -0.887 2.831; H 2.846 -1.933 -1.259; H 4.071 -2.687 -0.237; H 3.896 -0.929 -0.255; H 0.411 -3.638 1.805; H 0.623 -3.653 0.052; H 1.813 -4.440 1.091"}}, {"species": "SiH2", "name": "silylene", "formula": "H2Si", "spin": "singlet", "spins_tried": ["singlet", "triplet"], "starts_relaxed": {"by the learned potential": 14, "by DFT, until clearly higher": 6}, "in_PBE0-D3(BJ)": {"bonds_to_the_centre": [{"ligand": "H", "count": 2, "distances_Å": {"Si–H": 1.525}, "bond_order": 0.98, "relaxed_force_constant_N_per_m": 239, "ligand's_intrinsic_charge_e": -0.12}], "angles_degrees": {"H–Si–H": [91]}, "centre's_charge_e": {"intrinsic": 0.23, "Bader": 1.36}, "dipole_moment_D": 0.16, "highest_filled_level_eV": -6.89, "orbital_gap_eV": 3.77, "zero_point_energy_kJ_per_mol": 30.5, "entropy_at_298_K_J_per_mol_K": 208, "strongest_harmonic_infrared_bands_[cm⁻¹,km/mol]": [[1009, 74], [2042, 479]], "atoms_Å": "Si 0.000 0.000 0.000; H -1.239 -0.856 0.246; H 0.580 -1.053 -0.939"}}, {"species": "SiMe3(OH)", "name": "trimethylsilanol", "formula": "C3H10OSi", "smiles": "C[Si](C)(C)O", "spin": "singlet"}], "run_times": ["search over shapes, conformers and spins, with the learned potential OrbMol-v2, 3 runs (3 to 18 atoms): 11 to 38 s each on 4 vCPUs (AMD EPYC).", "PBE0-D3(BJ) relaxations and vibrations, in the DFT code (18 atoms): 88 s on 8 vCPUs (AMD EPYC).", "single points in four functionals, with PBE0's charges and bond orders, in the DFT code, 2 runs (18 atoms): 54 to 82 s each on 8 vCPUs (AMD EPYC).", "PBE0-D3(BJ) relaxations and vibrations, in the DFT code, 2 runs (3 to 15 atoms): 23 to 84 s each on 4 vCPUs (AMD EPYC, Intel Xeon).", "single points in four functionals, with PBE0's charges and bond orders, in the DFT code, 2 runs (3 to 15 atoms): 11 to 85 s each on 4 vCPUs (AMD EPYC).", "CCSD(T) in a triple-zeta basis, and MP2 in a quadruple-zeta one, in the DFT code, 3 runs (15 to 18 atoms): 52 to 185 s each on 16 vCPUs (AMD EPYC).", "CCSD(T) in a triple-zeta basis, and MP2 in a quadruple-zeta one, in the DFT code (3 atoms): 5 s on 4 vCPUs (AMD EPYC).", "search for the saddle point, with the learned potential OrbMol-v2 (18 atoms): 201 s on 4 vCPUs (AMD EPYC).", "PBE0-D3(BJ) saddle search and vibrations, in the DFT code (18 atoms): 152 s on 8 vCPUs (AMD EPYC)."]}